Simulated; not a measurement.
{"fragment": "CHCHCHC", "formula": "C4H3", "face": "tetragonal MoSi₂(112)", "about": "Part of a network of reactions for the thermal atomic layer deposition of MoSi2 on itself. The slab was cut from the crystal at rev-vdW-DF2's lattice (a = 3.215, c = 7.867 Å), and is 8.3 Å thick, with its lowest 57% of atoms held and Si outermost. In rev-vdW-DF2 it had the lowest surface energy of 19 endings of 9 low-index faces that aren't polar, each in its smallest cell, at chemical potentials midway between those of the film's equilibria with its two neighbouring solids. In rev-vdW-DF2's tests of this slab with Cl, CO and an adatom, a finer k-mesh than the energies' moved an energy of adsorption by up to 0.02 eV (1.8%), a wider cell (where the site was the same) by 0.03 eV (2.3%), and more held layers by 0.09 eV (7.4%), where the percentages are of those energies' mean size. Its outer atoms shift off their symmetric places, in patterns that lie within 0.02 eV a cell of one another. The film is taken to be this form of the crystal, though it may grow in another, or be amorphous.", "method": "Plane-wave PAW DFT. rev-vdW-DF2 made the structures and vibrations, from starts that learned potentials proposed, and r²SCAN+rVV10, optB88-vdW and RPBE are single points on those structures. optB88-vdW is close kin to rev-vdW-DF2, so their agreement shows little, and RPBE has no dispersion, so it binds large fragments too weakly. A star marks what is adsorbed. Each fragment is alone in its cell on a clean face, where a film that grows is crowded and rough. Energies are electronic, with no zero-point energy unless they say so. The slab is Mo24Si60, with its lowest 48 atoms held, in a cell of 1.24 nm² by 25 Å, with a dipole correction. Its k-mesh is 2×2 shifted for structures and 3×3 for energies, which are extrapolated from a Gaussian smearing of 0.2 eV. Each energy had a search for lower electronic states. rev-vdW-DF2's also tested for a magnet, and the other methods have spin only where it found one. Free molecules and solids were relaxed in rev-vdW-DF2 too, in cells and meshes of their own, and each method has one cutoff for them and the slab. Atoms count as bonded within 1.22 times the sum of their covalent radii plus 0.1 Å, and hollows of different stacking aren't told apart. Wavenumbers are with the slab held still, so by the reduced mass the stretch of a bond to one of its atoms is too low, by up to about half where that atom is much the lighter.", "search": "The learned potential PET-MAD relaxed 112 starts, which were made by docking it at random sites. It then tried 64 changes to the lowest. Another learned potential relaxed 144 more starts. DFT relaxed 5 of the proposed structures.", "known_errors": ["Against 9 binding energies of H, O and small molecules on Ru, Rh and Ir, derived from measurements, the mean absolute error was 0.33 eV (29% of the mean size) in rev-vdW-DF2, 0.49 (43%) in r²SCAN+rVV10, 0.33 (29%) in optB88-vdW and 0.29 (25%) in RPBE. In rev-vdW-DF2, all of them were too strong. RPBE's error is mostly that of NH₃ and two alkanes, which it binds too weakly or not at all. In rev-vdW-DF2, 7 differences between them of over 0.2 eV (0.61 on average) were 25% off, and 100% had the right sign. So rev-vdW-DF2 missed our pass mark (0.2 eV and 25%, with differences under 50% off and 85% right in sign). Trends between faces are barely tested. No measured case had a halogen, a precursor or a large ligand, or was on Mo or a compound.", "A random 75 early fragments were searched again, about three times as hard and from another seed. In rev-vdW-DF2 that found a state over 0.1 eV lower (3% of a mean formation energy) in 6 of them, by at most 0.8 eV. The larger ones among them had had about 50 to 65 starts on PET-MAD, where later ones have 112."], "first_starts_that_became_something_else_on_PET-MAD": {"cyclo[CCHCHCH]*": 3, "cyclo[CCH(CH)CH]*": 2, "CHCHCCH*": 1}, "formation_energy_eV": {"reaction": "4 CH4(g) → CHCHCHC* + 6.5 H2(g)", "rev-vdW-DF2": 4.34, "r²SCAN+rVV10": 4.85, "optB88-vdW": 4.28, "RPBE": 5.55, "range": "1.27 eV, 27% of their mean size (0.57 eV without RPBE)", "signs": "agree"}, "in_rev-vdW-DF2": {"bonded": "C to 1 Mo and 2 Si; C to 1 Mo; C to 1 Si", "bonds_to_the_slab_Å": {"C1–Si(s)": [1.86, 1.87], "C1–Mo(s)": [2.29], "C2–Mo(s)": [2.45], "C6–Si(s)": [1.87]}, "own_bonds_Å": {"C1–C2": 1.41, "C2–H3": 1.1, "C2–C4": 1.49, "C4–H5": 1.1, "C4–C6": 1.35, "C6–H7": 1.09}, "bader_charge_e": -2.3, "bader_charges_e": {"C1": -1.52, "C2": -0.15, "H3": 0.03, "C4": -0.04, "H5": 0.04, "C6": -0.71, "H7": 0.04}, "work_function_eV": {"clean": 4.58, "with_it": 4.33}, "d_band_centre_of_the_bonded_atoms_when_clean_eV": -0.28, "largest_move_of_a_slab_atom_Å": 0.73, "poses_and_their_eV_above_it_on_the_structures_mesh": [["C to 1 Mo and 2 Si; C to 1 Mo; C to 1 Si", 0.0], ["C to 1 Mo and 2 Si; C to 1 Mo; C to 1 Si", 0.04], ["C to 1 Mo and 2 Si; C to 1 Mo and 1 Si", 0.16], ["C to 1 Mo and 2 Si; C to 1 Si", 0.19], ["C to 1 Mo and 2 Si; C to 2 Si", 0.22]], "structure_Å": "C1 0.00 0.00 0.62; C2 -1.03 -0.77 1.20; H3 -0.83 -1.86 1.25; C4 -2.07 -0.40 2.20; H5 -1.77 0.11 3.13; C6 -3.31 -0.87 1.97; H7 -4.13 -0.84 2.69; Mo(s) -1.48 -0.15 -1.12; Si(s) 1.13 -1.00 -0.48; Si(s) -0.01 1.80 0.14; Si(s) -3.41 -1.36 0.16"}, "run_times": ["a search for a fragment's poses with the learned potential PET-MAD (91 atoms): 550 s on 16 vCPUs (AMD EPYC).", "relaxations with a learned potential, and not DFT (91 atoms): 22 s on one shared H100.", "rev-vdW-DF2 relaxation of a slab, 6 runs (84 to 91 atoms): 23 to 244 s each on 16 vCPUs (AMD EPYC, Intel Xeon).", "rev-vdW-DF2 single point on a slab, with a search for lower electronic states, 3 runs (84 to 91 atoms): 16 to 296 s each on 16 vCPUs (AMD EPYC, Intel Xeon).", "r²SCAN+rVV10 single point on a slab, with a search for lower electronic states, 2 runs (84 to 91 atoms): 92 to 112 s each on 16 vCPUs (AMD EPYC).", "optB88-vdW single point on a slab, with a search for lower electronic states, 2 runs (84 to 91 atoms): 29 to 120 s each on 16 vCPUs (AMD EPYC, Intel Xeon).", "RPBE single point on a slab, with a search for lower electronic states, 2 runs (84 to 91 atoms): 29 to 41 s each on 16 vCPUs (AMD EPYC).", "rev-vdW-DF2 force constants of an adsorbate by finite differences in the DFT code, 2 runs (91 atoms): 223 to 510 s each on 16 vCPUs (AMD EPYC, Intel Xeon)."]}